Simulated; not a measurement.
{"fragment": "SiH2I2", "formula": "SiH2I2", "covered_by": "Mo*, 24 in the cell, or 17.7 a nm²", "face": "Mo₃Si(110)", "about": "Part of a network of reactions for the thermal atomic layer deposition of Mo3Si on itself. The slab was cut from the crystal at rev-vdW-DF2's lattice (a = 4.891 Å), and is 6.7 Å thick, with its lowest 44% of atoms held and Si outermost. In rev-vdW-DF2 it had the lowest surface energy of 15 endings of 5 low-index faces that aren't polar, each in its smallest cell, at chemical potentials midway between those of the film's equilibria with its two neighbouring solids. In rev-vdW-DF2's tests of this slab with Cl, CO and an adatom, a finer k-mesh than the energies' moved an energy of adsorption by up to 0.008 eV (0.5%), a wider cell (where the site was the same) by 0.005 eV (0.3%), and more held layers by 0.05 eV (3.1%), where the percentages are of those energies' mean size.", "method": "Plane-wave PAW DFT in our DFT code. rev-vdW-DF2 made the structures and vibrations, from starts that learned potentials proposed, and r²SCAN+rVV10, optB88-vdW and RPBE are single points on those structures. optB88-vdW is close kin to rev-vdW-DF2, so their agreement shows little. RPBE has no dispersion, so it binds large fragments too weakly, to the slab and to each other. A star marks what is adsorbed. Energies are electronic, with no zero-point energy unless they say so. PET-MAD ran with D3 dispersion. The slab is Mo48Si24, with its lowest 32 atoms held, in a cell of 1.35 nm² by 27.5 Å, with a dipole correction. Its k-mesh is 2×2 shifted for structures and 3×3 shifted for energies, which are extrapolated from a Gaussian smearing of 0.2 eV. Each energy had a search for lower electronic states. rev-vdW-DF2's also tested for a magnet, and the other methods have spin only where it found one. In a bond or a structure the slab's atoms are marked (s) and the layer's (l), and z is from the slab's highest atom under the layer alone. Atoms count as bonded within 1.22 times the sum of their covalent radii plus 0.1 Å, and hollows of different stacking aren't told apart. The layer serves as the surface. Its atoms stay near their places in the lowest arrangement found in which all touch the slab, and none of the slab's moves by over about 1.8 Å. Each energy is taken against that layer alone. Whatever the equation names is added to the whole layer. Whether such a layer would form, or last at a process's temperature, isn't tested here.", "the_layer_alone_in_rev-vdW-DF2": {"copies_by_their_bonds": {"Mo to 3 Mo and 3 Si": 8, "Mo to 2 Mo and 2 Si": 8, "Mo to 1 Si": 8}, "contacts_of_bonding_length_between_copies": {"Mo–Mo": 80}}, "known_errors": ["Against 9 binding energies of H, O and small molecules on Ru, Rh and Ir, derived from measurements, the mean absolute error was 0.33 eV (29% of the mean size) in rev-vdW-DF2, 0.49 (43%) in r²SCAN+rVV10, 0.33 (29%) in optB88-vdW and 0.29 (25%) in RPBE. In rev-vdW-DF2, all of them were too strong. RPBE's error is mostly that of NH₃ and two alkanes, which it binds too weakly or not at all. In rev-vdW-DF2, 7 differences between them of over 0.2 eV (0.61 on average) were 25% off, and 100% had the right sign. So rev-vdW-DF2 missed our pass mark (0.2 eV and 25%, with differences under 50% off and 85% right in sign). Trends between faces are barely tested. No measured case had a halogen, a precursor or a large ligand, or was on Mo or a compound.", "That check is of clean faces. Among spectators only two values were checked, water's binding among O on Ru and CO's barrier to burning among O on Rh (with 0.44 of a layer, against the measured 0.5), and the mean absolute error was 0.18 eV (20% of the mean size) in rev-vdW-DF2, 0.33 (37%) in r²SCAN+rVV10, 0.18 (21%) in optB88-vdW and 0.27 (30%) in RPBE. These are too few for a pass.", "A lower arrangement may exist. A fragment that is no step's reactant has seldom had such a start.", "Of 161 random states and tops on covered faces, a search twice as long from another seed found one lower by over 0.1 eV for 29 (18%), by 1.12 eV at most, and only a higher one for 25. It found one for 1 of the 2 that had none.", "In 14 random cases with no spin in the narrower cells, VASP's r²SCAN+rVV10 gave the saddles' heights over their two ends within 0.008 eV of this program's on average (1.0% of their mean size), and 0.04 eV at worst."], "search": "The learned potential PET-MAD relaxed 112 starts, and then 64 changes to the lowest. The starts brought the free molecule down onto the layer, so a lower form may lie behind a barrier. Another learned potential relaxed the lowest again, with more starts. DFT relaxed 3 of the proposed structures.", "outcome": "No minimum was found in which it and the layer both stay whole. In rev-vdW-DF2 the lowest of the starts that broke gave 2 H* + 2 I* + Si*.", "run_times": ["a search for a fragment's layers with the learned potential PET-MAD (100 atoms): 3,486 s on 16 vCPUs (AMD EPYC).", "anneals by molecular dynamics, and relaxations with a learned potential, and not DFT (96 atoms): 92 s on one shared H100.", "relaxations with a learned potential, and not DFT, 2 runs (96 to 101 atoms): 1 to 37 s each on one shared H100.", "rev-vdW-DF2 relaxation of a slab in our DFT code, 7 runs (96 to 101 atoms): 214 to 1,393 s each on 16 vCPUs (AMD EPYC, Intel Xeon).", "rev-vdW-DF2 single point on a slab in our DFT code, with a search for lower electronic states, 3 runs (96 atoms): 47 to 643 s each on 16 vCPUs (AMD EPYC, Intel Xeon).", "a search for a fragment's poses with the learned potential PET-MAD (101 atoms): 1,406 s on 16 vCPUs (AMD EPYC).", "r²SCAN+rVV10 single point on a slab in our DFT code, with a search for lower electronic states (96 atoms): 383 s on 16 vCPUs (Intel Xeon).", "optB88-vdW single point on a slab in our DFT code, with a search for lower electronic states (96 atoms): 114 s on 16 vCPUs (Intel Xeon).", "RPBE single point on a slab in our DFT code, with a search for lower electronic states (96 atoms): 61 s on 16 vCPUs (AMD EPYC)."]}